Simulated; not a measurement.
{"formula": "C6H8Li2O4", "space_group": "P-1", "property": "band gap under pressure", "method": {"name": "r²SCAN+rVV10, from cells of slightly less and more volume with the shape and atoms relaxed, at 0 K", "program": "dft", "known_error": "In our tests of r²SCAN on nine mostly stiff crystals without moments, the gap's dE/d ln V was on average 1.0 eV from the measured one and its dE/dP 7 meV per GPa, though a soft crystal's error per GPa can be many times that."}, "notes": ["Its molecules, chains or layers are only weakly bound to one another, so the modulus, and any slope per GPa, is rough.", "The remaining notes are on the crystal's structure and ground state.", "The gap in r²SCAN+rVV10 is typically 20 to 30% too narrow, by our tests."], "caution": "Some of these results are doubtful; see the notes after them.", "structure": {"cell": {"a": 6.157, "b": 9.837, "c": 12.011, "alpha": 102.95, "beta": 101.68, "gamma": 89.8}, "sites": [["Li", "2i", 0.0984, 0.392, 0.4421], ["Li", "2i", 0.1134, 0.1966, 0.5984], ["Li", "2i", 0.3837, 0.6436, 0.4007], ["Li", "2i", 0.3992, 0.9246, 0.5577], ["H", "2i", -0.006, 0.2917, 0.9017], ["H", "2i", 0.071, 0.9184, 0.8236], ["H", "2i", 0.0391, 0.6321, 0.8062], ["H", "2i", 0.1074, 0.1474, 0.9553], ["H", "2i", 0.1452, 0.5161, 0.8951], ["H", "2i", 0.197, 0.1357, 0.2592], ["H", "2i", 0.1914, 0.192, 0.8345], ["H", "2i", 0.2772, 0.9577, 0.0659], ["H", "2i", 0.2449, 0.6924, 0.9349], ["H", "2i", 0.2921, 0.5083, 0.1801], ["H", "2i", 0.2902, 0.7584, 0.7337], ["H", "2i", 0.391, 0.8114, 0.1165], ["H", "2i", 0.3642, 0.3999, 0.0552], ["H", "2i", 0.4701, 0.9812, 0.2014], ["H", "2i", 0.4408, 0.2388, 0.1808], ["H", "2i", 0.4707, 0.5747, 0.105], ["C", "2i", 0.0271, 0.9151, 0.6423], ["C", "2i", 0.0608, 0.0597, 0.2456], ["C", "2i", 0.0509, 0.1863, 0.8762], ["C", "2i", 0.1373, 0.9097, 0.2054], ["C", "2i", 0.1887, 0.6041, 0.8611], ["C", "2i", 0.2259, 0.8565, 0.3159], ["C", "2i", 0.2765, 0.4536, 0.6828], ["C", "2i", 0.3311, 0.9157, 0.1436], ["C", "2i", 0.3728, 0.5668, 0.7917], ["C", "2i", 0.426, 0.4824, 0.133], ["C", "2i", 0.4343, 0.6959, 0.7498], ["C", "2i", 0.4743, 0.338, 0.3611], ["O", "2i", 0.0259, 0.1988, 0.4311], ["O", "2i", 0.1268, 0.4876, 0.6065], ["O", "2i", 0.1478, 0.7429, 0.3266], ["O", "2i", 0.1522, 0.0088, 0.6278], ["O", "2i", 0.3485, 0.4396, 0.3764], ["O", "2i", 0.3523, 0.3331, 0.6714], ["O", "2i", 0.3708, 0.9328, 0.394], ["O", "2i", 0.4737, 0.7376, 0.5666]], "relaxed_in": "r²SCAN+rVV10", "starting_structure": "a measured one from the Crystallography Open Database"}, "values": {"gap_slope_with_pressure_meV_per_GPa": null, "gap_slope_with_log_volume_eV": null, "least_direct_gap_slope_with_log_volume_eV": -0.86, "hydrostatic_bulk_modulus_GPa": 15.2}, "ground_state": {"method": "r²SCAN+rVV10", "program": "dft", "energy_above_hull_meV_per_atom": 77, "band_gap_eV": 5.44, "magnetic_order": "none"}, "notes_on_the_results": {"notes": ["With 2% less and more volume (steps of 0.02 in ln V), and the shape and atoms relaxed, the pressure changes by +0.34 and −0.27 GPa, which is a bulk modulus of 15.2 GPa. Each 1% of volume changes a by 0.32%, b by 0.14% and c by 0.50%, and the angles too.", "The r²SCAN+rVV10 gap changes by +12 meV when squeezed and by −20 meV when stretched. Those make no single slope, as the bottom of the conduction bands moves to another k-point when squeezed. The squeezed side alone gives a dE/d ln V of −0.58 eV and the stretched side −0.98, and neither counts as a result.", "The least direct gap changes by +15 meV when squeezed and by −20 meV when stretched, so its dE/d ln V is −0.86 eV and its dE/dP is 56.8 meV per GPa.", "A slope of under 1 eV in the volume is within the method's error, so even its sign is unsure."]}, "run_times": {"this_property": ["r²SCAN+rVV10 relaxation in a fixed cell, 11 runs (80 atoms, 60 k-points): from 37 s (3 steps) to 3.7 min (7 steps) on 16 vCPUs, summing to 14 min.", "r²SCAN+rVV10 single point with band energies, 3 runs (80 atoms, 16 k-points): from 15 s to 25 s (both of those: bands at 47 k-points) on 16 vCPUs (AMD EPYC), summing to 60 s.", "Together these used 3.9 vCPU-hours."]}}